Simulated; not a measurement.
{"formula": "Na2Co(PO4)F", "space_group": "Pbcn", "property": "effective masses", "method": {"name": "r²SCAN+U without spin–orbit coupling or phonons, as the bare bands' conductivity masses, averaged over each edge's carriers at 300 K", "program": "The DFT code and BoltzTraP2 26.3.1"}, "notes": ["A carrier's mass is the harmonic mean over directions.", "The distance to the next band is the least at one k-point, among the states within 0.1 eV of the edge.", "The moments are held in their order, which a real crystal may have lost at 300 K. Another order, even of nearly the same energy, can halve or double a heavy mass.", "Values are capped at 50 mₑ. A heavier mass is only rough, and the interpolation's noise can make it far too light.", "These masses can depend strongly on the U, and with the same U two codes differed by a quarter in one of our tests. Real carriers in such a crystal may hop as small polarons, which are left out.", "Coordinates of k are in the reciprocal axes of the conventional cell.", "The remaining notes are on the crystal's structure and ground state.", "In our tests on oxides, the gap in r²SCAN with a U missed measured ones by 0.5 eV on average, and was about as often too wide as too narrow.", "r²SCAN+U can choose the wrong magnetic order, or give one to a crystal that really has none."], "caution": "Some of these results are doubtful; see the notes after them.", "structure": {"cell": {"a": 5.213, "b": 13.775, "c": 11.662}, "sites": [["Na", "8d", 0.2361, 0.2442, 0.1718], ["Na", "8d", 0.244, 0.3762, 0.9156], ["Co", "8d", 0.22, 0.4886, 0.673], ["P", "8d", 0.2052, 0.1187, 0.9118], ["O", "8d", 0.0891, 0.1052, 0.6055], ["O", "8d", 0.1572, 0.4649, 0.3468], ["O", "8d", 0.2089, 0.2829, 0.3667], ["O", "8d", 0.232, 0.3891, 0.5409], ["F", "4c", 0, 0.0965, 0.25], ["F", "4c", 0, 0.6265, 0.25]], "relaxed_in": "r²SCAN+U (U = 2.3 eV on Co)", "starting_structure": "a measured one from the Crystallography Open Database"}, "values": {"electron_mass_mₑ": "over 50", "electron_masses_by_direction_mₑ": {"along a": 34, "along b": "over 50", "along c": "over 50"}, "electron_density_of_states_mass_mₑ": 25, "effective_density_of_conduction_states_at_300_K_per_cm3": 3.1e+21, "conduction_bottom_at": "Γ", "distance_to_the_next_conduction_band_of_its_spin_eV": 0.0, "hole_mass_mₑ": "over 50", "hole_masses_by_direction_mₑ": {"along c": "over 50", "along a": "over 50", "along b": "over 50"}, "hole_density_of_states_mass_mₑ": 24, "effective_density_of_valence_states_at_300_K_per_cm3": 2.9e+21, "valence_top_at": "zone-boundary point k = (0, 0, 0.5)", "distance_to_the_next_valence_band_of_its_spin_eV": 0.0}, "ground_state": {"method": "r²SCAN+U", "program": "dft", "energy_above_hull_meV_per_atom": 0, "magnetic_order": "antiferromagnetic", "kind_of_order_is_decided_in_this_method": false}, "notes_on_the_results": {"notes": ["The conduction band comes within 0.02 eV of its bottom at the zone-boundary point k = (0, 0, 0.5) too.", "Electrons, whose edge lies at Γ: 33.6 mₑ along a, 1600 along b and 18000 along c, with a harmonic mean of 99. Their band comes within 0.02 eV of that edge at the zone-boundary point k = (0, 0, 0.5), where the gap counts as direct. Their density-of-states mass, with all bands and valleys, is 24.8 mₑ. Two bands of one spin meet at the edge, to within 5 meV.", "Holes, whose edge lies at the zone-boundary point k = (0, 0, 0.5): 100 mₑ along c, 230 along a and 700 along b, with a harmonic mean of 190. Their density-of-states mass, with all bands and valleys, is 24.0 mₑ. At the edge's own wavevector, the next band of its spin lies 0.02 eV lower. Among the states within 0.1 eV of the edge, that vertical distance falls to zero.", "The interpolation failed our checks on a uniform k-mesh of 72 points, so these masses are from one of 192, with any finer points near the band edges.", "The remaining notes are on the crystal's structure and ground state.", "The magnetic order is undecided, since the lowest states are too close to rank with confidence.", "The gap depends on the order: in r²SCAN+U and on the same k-points, another state, with a net moment of 1.5 μB per formula unit, has a gap that is 0.07 eV narrower."], "on_the_method": {"known_error": "We have no test on magnets or on bands as narrow as its electrons' and holes', whose masses depend strongly on the functional and the U, and whose real carriers often hop as small polarons."}}, "run_times": {"this_property": ["r²SCAN+U single point with band energies, 13 runs (72 atoms, 60 k-points, spin-polarised): from 1.8 min (bands at 46 k-points) to 15 min (bands at 160 k-points) on 16 vCPUs, summing to 1.7 h.", "BoltzTraP2, band interpolation and Boltzmann transport, 2 runs (72 atoms, 32 bands): 5 s (44 irreducible k-points) and 6 s (147 irreducible k-points) on 4 vCPUs (AMD EPYC).", "Together these used 27 vCPU-hours."]}}